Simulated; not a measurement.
{"formula": "TlPdInF6", "space_group": "C2", "property": "effective masses", "method": {"name": "r²SCAN without spin–orbit coupling or phonons, as the bare bands' conductivity masses, averaged over each edge's carriers at 300 K", "program": "The DFT code and BoltzTraP2 26.3.1"}, "notes": ["A carrier's mass is the harmonic mean over directions.", "The distance to the next band is the least at one k-point, among the states within 0.1 eV of the edge.", "A density-of-states mass gives the effective density of states at 300 K, and can lie under the conductivity mass where a band isn't parabolic.", "Spin–orbit coupling on its heavy atoms can change the masses markedly.", "Coordinates of k are in the reciprocal axes of the conventional cell.", "The remaining notes are on the crystal's structure and ground state.", "In our tests on compounds of Rh, Ir, Pd, Pt or Au with oxygen or a halogen, the gap in r²SCAN was typically 30 to 50% narrower than HSE06's, which may itself be too wide."], "caution": "Some of these results are doubtful; see the notes after them.", "structure": {"cell": {"a": 6.15, "b": 9.327, "c": 5.942, "beta": 94.44}, "sites": [["Tl", "2a", 0, 0, 0], ["Pd", "2b", 0, 0.6809, 0.5], ["In", "2b", 0, 0.3347, 0.5], ["F", "4c", 0.1264, 0.211, 0.7539], ["F", "4c", 0.1543, 0.5197, 0.6614], ["F", "4c", 0.193, 0.8301, 0.6521]], "relaxed_in": "r²SCAN", "starting_structure": "a calculated one from the Alexandria database"}, "values": {"electron_mass_mₑ": 18, "electron_masses_by_direction_mₑ": {"at 2° from [101]": 7.9, "along [10−1]": 44, "along b": 47}, "electron_density_of_states_mass_mₑ": 24, "effective_density_of_conduction_states_at_300_K_per_cm3": 2.9e+21, "conduction_bottom_at": "near k = (0.37, 0, −0.22)", "distance_to_the_next_conduction_band_eV": 1.61, "hole_mass_mₑ": 35, "hole_masses_by_direction_mₑ": {"along b": 27, "along c": 34, "normal to the bc plane": 50}, "hole_density_of_states_mass_mₑ": 24, "effective_density_of_valence_states_at_300_K_per_cm3": 2.9e+21, "valence_top_at": "near k = (0.18, 0, 0.44)", "distance_to_the_next_valence_band_eV": 0.46}, "ground_state": {"method": "r²SCAN", "program": "dft", "energy_above_hull_meV_per_atom": 104, "magnetic_order": "none"}, "notes_on_the_results": {"notes": ["HSE06 puts the valence top at zone-boundary point k = (0.5, 0.5, −0.5), so the holes' masses may differ from these.", "The gap of these bands, 1.62 eV, is well under HSE06's with spin–orbit coupling, 3.44, so their edges may be other states than the real ones, or have other shapes."], "on_the_method": {"known_error": "We have no test on bands as narrow as its electrons' and holes', whose masses depend strongly on the functional, and whose real carriers often hop as small polarons."}}, "run_times": {"this_property": ["r²SCAN single point with band energies, 2 runs (9 atoms, 60 k-points): 8 s (bands at 2 k-points) and 23 s (bands at 90 k-points) on 4 vCPUs (Intel Xeon).", "r²SCAN single point with band energies, 3 runs (9 atoms, 60 k-points): from 21 s to 22 s (both of those: bands at 320 k-points) on 16 vCPUs (Intel Xeon), summing to 65 s.", "BoltzTraP2, band interpolation and Boltzmann transport (9 atoms, 2 bands, 340 irreducible k-points): 4 s on 4 vCPUs (AMD EPYC).", "Together these used 20 vCPU-minutes."]}}